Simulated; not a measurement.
{"step": "CH3NC* → CH2NC* + H*", "face": "RhAl(110)", "about": "Part of a network of reactions for the thermal atomic layer deposition of RhAl on itself. The slab was cut from the crystal at rev-vdW-DF2's lattice (a = 2.990 Å), and is 6.4 Å thick, with its lowest 50% of atoms held and Al and Rh outermost. In rev-vdW-DF2 it had the lowest surface energy of 8 endings of 5 low-index faces that aren't polar, each in its smallest cell, at chemical potentials midway between those of the film's equilibria with its two neighbouring solids. In rev-vdW-DF2's tests of this slab with Cl, CO and an adatom, a finer k-mesh than the energies' moved an energy of adsorption by up to 0.04 eV (2.3%), a wider cell (where the site was the same) by 0.009 eV (0.5%), and more held layers by 0.06 eV (3.7%), where the percentages are of those energies' mean size.", "method": "Plane-wave PAW DFT in our DFT code. rev-vdW-DF2 made the structures and vibrations, from starts that learned potentials proposed, and r²SCAN+rVV10, optB88-vdW and RPBE are single points on those structures. optB88-vdW is close kin to rev-vdW-DF2, so their agreement shows little, and RPBE has no dispersion, so it binds large fragments too weakly. A star marks what is adsorbed. Each fragment is alone in its cell on a clean face, where a film that grows is crowded and rough. Energies are electronic, with no zero-point energy unless they say so. The slab is Al32Rh32, with its lowest 32 atoms held, in a cell of 1.01 nm² by 25 Å, with a dipole correction. Its k-mesh is 2×2 shifted for structures and 3×3 for energies, which are extrapolated from a Gaussian smearing of 0.2 eV. Each energy had a search for lower electronic states. rev-vdW-DF2's also tested for a magnet, and the other methods have spin only where it found one. Wavenumbers are with the slab held still, so by the reduced mass the stretch of a bond to one of its atoms is too low, by up to about half where that atom is much the lighter. Reactants and products are each at their lowest found, and apart, from runs that aren't among those timed here. Atoms count as bonded within 1.22 times the sum of their covalent radii plus 0.1 Å, and hollows of different stacking aren't told apart.", "search": "The learned potential PET-MAD began 18 scans and 40 guesses with the bonds half made, and refined the lowest, which it also tried at 24 other places. Another learned potential climbed from 32 copies of the lowest tops. DFT tried 4 of the lowest paths, and a lower one may exist. Moves between sites and conformers are taken to be faster than the step. One calculator jumped between all these structures, which is the likely cause of any warning on its trajectory's energy.", "known_errors": ["Against 15 barriers of small molecules on Ru, Rh, Ir and NiAl, derived from measurements (three are those of functionals that match molecular beams, one of them RPBE), the mean absolute error was 0.41 eV (46% of the mean size) in rev-vdW-DF2, 0.50 (55%) in r²SCAN+rVV10, 0.35 (39%) in optB88-vdW and 0.16 (18%) in RPBE. On average rev-vdW-DF2 put the 7 from the gas 0.56 eV (77%) too low, the 5 splittings on the surface 0.29 eV (31%) too low and the 3 recombinations 0.28 eV (22%) too high. In rev-vdW-DF2, 29 differences between them of over 0.2 eV (0.87 on average) were 58% off, and 86% had the right sign. So rev-vdW-DF2 missed our pass mark (0.2 eV and 25%, with differences under 50% off and 85% right in sign). RPBE met it. Trends between faces are barely tested. No measured case had a halogen, a precursor or a large ligand, or was on Mo or a silicide.", "A random 162 steps were searched again on PET-MAD alone, about three times as hard and from another seed. In rev-vdW-DF2 its top was over 0.1 eV lower (about 14% of a typical barrier) in 24, and that much higher in 11. Only 10 of the lower ones were converged saddles that lead to the products, and those were at most 0.5 eV lower.", "As a test of the program alone, VASP made r²SCAN+rVV10 single points on the same structures for 1099 steps of smaller fragments without spin. Its barriers differed from our DFT code's by a mean 0.004 eV (0.6% of their mean size), and by at most 0.03."], "outcome": "The top is a saddle that was converged on DFT's forces, with a negative curvature along its mode. DFT relaxations from its two sides gave the structures before and after it. Those could stop at 0.05 eV/Å, so either may be a shelf and no true minimum.", "top_above_the_reactants_eV": {"rev-vdW-DF2": 1.4, "r²SCAN+rVV10": 1.5, "optB88-vdW": 1.44, "RPBE": 1.67, "range": "0.27 eV, 18% of their mean size (0.10 eV without RPBE)"}, "reaction_energy_eV": {"rev-vdW-DF2": 0.62, "r²SCAN+rVV10": 0.58, "optB88-vdW": 0.71, "RPBE": 1.07, "range": "0.49 eV, 66% of their mean size (0.13 eV without RPBE)", "signs": "agree"}, "rates": {"about": "By transition-state theory, at kT/h over the highest in free energy of the top and the two sides, with no tunnelling, diffusion or count of equivalent paths. Where two fragments meet, a constant is per site, and is to be multiplied by both coverages. The adsorbate's atoms vibrate harmonically on a rigid slab, with imaginary modes and those under 50 cm⁻¹ raised to that, which understates the entropy of what is loosely bound.", "°C": [200, 300, 400], "forward": {"rev-vdW-DF2_zero_point_change_to_the_top_eV": -0.21, "rev-vdW-DF2_prefactor_over_the_top_at_300_°C_per_s": "5.1e+11", "log10_rate_constant_per_s": {"rev-vdW-DF2": [-1.0, 1.2, 2.8], "r²SCAN+rVV10": [-2.1, 0.4, 2.1], "optB88-vdW": [-1.4, 0.9, 2.6], "RPBE": [-3.9, -1.1, 0.8], "range": [2.9, 2.3, 2.0], "range_without_RPBE": [1.1, 0.8, 0.7]}}, "backward": {"rev-vdW-DF2_zero_point_change_to_the_top_eV": -0.04, "rev-vdW-DF2_prefactor_over_the_top_at_300_°C_per_s": "4.4e+13", "log10_rate_constant_per_s": {"rev-vdW-DF2": [5.7, 7.2, 8.2], "r²SCAN+rVV10": [4.2, 5.9, 7.2], "optB88-vdW": [6.2, 7.6, 8.6], "RPBE": [7.6, 8.8, 9.6], "range": [3.4, 2.9, 2.4], "range_without_RPBE": [2.0, 1.7, 1.4]}}}, "in_rev-vdW-DF2": {"apart": {"CH3NC*": "C to 1 Rh", "CH2NC*": "C to 1 Rh (×2)", "H*": "H to 1 Al and 2 Rh"}, "along_the_path": {"before": {"eV_against_the_top_on_the_structures_mesh": -1.4, "parting_C3–H5_Å": 1.1, "bonded": "C to 1 Rh"}, "top": {"eV_against_the_top_on_the_structures_mesh": 0.0, "parting_C3–H5_Å": 2.21, "bonded": "C to 1 Rh; H to 1 Rh"}, "after": {"eV_against_the_top_on_the_structures_mesh": -0.07, "parting_C3–H5_Å": 3.35, "bonded": "C to 1 Rh; H to 1 Rh"}}, "at_the_top": {"bonds_to_the_slab_Å": {"C1–Rh(s)": [1.94], "H5–Rh(s)": [1.65]}, "own_bonds_Å": {"C1–N2": 1.21, "N2–C3": 1.31, "C3–H4": 1.09, "C3–H6": 1.09}, "bader_charge_e": -0.39, "bader_charges_e": {"C1": 0.54, "N2": -1.48, "C3": 0.5, "H4": 0.08, "H5": -0.12, "H6": 0.08}, "work_function_eV": {"clean": 5.05, "with_it": 4.54}, "d_band_centre_of_the_bonded_atoms_when_clean_eV": -1.61, "largest_move_of_a_slab_atom_Å": 0.15, "wavenumbers_cm-1": "99i 52 109 131 238 347 358 393 446 469 647 1095 1189 1431 1573 1934 3040 3149", "structure_Å": "C1 0.00 0.00 1.74; N2 -0.68 0.47 2.62; C3 -1.56 1.11 3.36; H4 -2.41 0.55 3.76; H5 -2.45 1.75 1.44; H6 -1.31 2.10 3.74; Rh(s) 0.62 -0.43 -0.04; Rh(s) -2.85 2.03 -0.13"}}, "run_times": ["a search for a fragment's poses with the learned potential PET-MAD (70 atoms): 811 s on 16 vCPUs (Intel Xeon).", "a search for a step's saddles with the learned potential PET-MAD (70 atoms): 788 s on 16 vCPUs (AMD EPYC).", "rev-vdW-DF2 search for a saddle and its ends in our DFT code, with the learned potential PET-MAD choosing the steps, 2 runs (70 atoms): 331 to 1,166 s each on 16 vCPUs (AMD EPYC, Intel Xeon).", "rev-vdW-DF2 relaxation of a slab in our DFT code (64 atoms): 21 s on 16 vCPUs (AMD EPYC).", "rev-vdW-DF2 single point on a slab in our DFT code, with a search for lower electronic states, 3 runs (64 to 70 atoms): 12 to 182 s each on 16 vCPUs (AMD EPYC).", "r²SCAN+rVV10 single point on a slab in our DFT code, with a search for lower electronic states, 2 runs (64 to 70 atoms): 72 to 94 s each on 16 vCPUs (AMD EPYC).", "optB88-vdW single point on a slab in our DFT code, with a search for lower electronic states, 2 runs (64 to 70 atoms): 21 to 127 s each on 16 vCPUs (AMD EPYC, Intel Xeon).", "RPBE single point on a slab in our DFT code, with a search for lower electronic states, 2 runs (64 to 70 atoms): 18 to 24 s each on 16 vCPUs (AMD EPYC).", "searches for saddles and their ends with a learned potential, and not DFT (70 atoms): 7 s on one shared H100.", "rev-vdW-DF2 force constants of an adsorbate by finite differences in our DFT code (70 atoms): 352 s on 16 vCPUs (AMD EPYC)."]}